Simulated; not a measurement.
{"formula": "ZnNiTiO4", "space_group": "Imma", "property": "electronic permittivity and Born charges", "method": {"name": "HSE06 perturbation theory, with the ions held, on the structure from r²SCAN+U (U = 2.4 eV on Ni and 1.4 eV on Ti), in its magnetic order", "program": "dft", "known_error": "In our tests of HSE06 on 15 magnetic insulators, beside four in which it gave no value or didn't finish, the electronic permittivity was typically 6% from the measured one, and no crystal's mean error was much over 10%, except in two compounds of Eu, whose values were 20 and 51% too high."}, "notes": ["The indices and the reflectance, at normal incidence, hold well below the gap and above the vibrations, and the polarisability is by Clausius and Mossotti's relation. A single permittivity is a mean over directions, and the single index and the reflectance follow from the mean electronic permittivity. The principal indices are listed lowest first, and the birefringence is their spread.", "Tensors have x along a and y in the plane of a and b, and a Born tensor is that of the atom at its site's listed position, with a row for each direction of the field. An element's sites are numbered in the structure's order.", "The structure's stability wasn't tested in HSE06.", "The remaining notes are on the crystal's structure and ground state.", "In our tests on oxides of divalent Mn or Ni, the gap in r²SCAN with a U was mostly too narrow, by up to 1.8 eV.", "r²SCAN+U can choose the wrong magnetic order, or give one to a crystal that really has none."], "structure": {"cell": {"a": 5.895, "b": 5.98, "c": 8.424}, "sites": [["Zn", "4e", 0, 0.25, 0.6353], ["Ni", "4c", 0.25, 0.25, 0.25], ["Ti", "4a", 0, 0, 0], ["O", "8h", 0, 0.0142, 0.2296], ["O", "8i", 0.224, 0.25, 0.0005]], "relaxed_in": "r²SCAN+U (U = 2.4 eV on Ni and 1.4 eV on Ti)", "starting_structure": "a calculated one from the Alexandria database"}, "values": {"electronic_permittivity": 4.58, "refractive_index": 2.14, "principal_refractive_indices": [2.04, 2.183, 2.191], "birefringence": 0.152, "reflectance_below_the_gap": 0.132, "electronic_polarisability_Å3_per_formula_unit": 9.64, "electronic_permittivity_tensor": [[4.16, 0, 0], [0, 4.77, 0], [0, 0, 4.8]], "born_charges_e": [{"site": "Zn", "mean": 2.42, "tensor": [[2.6, 0, 0], [0, 2.16, 0], [0, 0, 2.51]]}, {"site": "Ni", "mean": 1.85, "tensor": [[2.02, 0, 0.63], [0, 1.78, 0], [0.92, 0, 1.76]]}, {"site": "Ti", "mean": 5.28, "tensor": [[3.67, 0, 0], [0, 6.43, 0.6], [0, 0.43, 5.74]]}, {"site": "O1", "mean": -2.28, "tensor": [[-1.64, 0, 0], [0, -2.09, 0.1], [0, -0.08, -3.1]]}, {"site": "O2", "mean": -2.5, "tensor": [[-2.5, 0, 0.1], [0, -3.09, 0], [0.28, 0, -1.9]]}]}, "ground_state": {"method": "r²SCAN+U", "program": "dft", "energy_above_hull_meV_per_atom": 18, "magnetic_order": "antiferromagnetic"}, "notes_on_the_results": {"notes": ["The remaining notes are on the crystal's structure and ground state.", "The crystal lies 18 meV per atom above another structure of this formula, one built by analogy with a form of ZnNiGeO₄, in space group P4_122."]}, "run_times": {"this_property": ["HSE06 single point (28 atoms, 3×3×3 k-mesh, spin-polarised): 67 s on 16 vCPUs (AMD EPYC).", "HSE06 DFPT permittivity and Born charges with their ground state (28 atoms, 3×3×3 k-mesh, further k-points of its own for the field's response, spin-polarised): 8.1 min on 32 vCPUs (AMD EPYC).", "Together these used 4.6 vCPU-hours."]}}